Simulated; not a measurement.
{"formula": "InSnIBr4", "space_group": "C2/m", "property": "Bader charges", "method": {"name": "r²SCAN+rVV10, with Bader's analysis of the density", "program": "our DFT code", "known_error": "In our tests on over 100 crystals, our DFT code's and VASP's mean charges of an element differed by 0.01 e in the median, and by about 0.3 e at most, in perchlorates, where our DFT code's match a calculation with all the electrons."}, "notes": ["A Bader charge is not an oxidation state: in a salt it's usually smaller, and in an alloy it also counts how the atoms share the space.", "Our own script averages the atoms' charges, and gives any maximum of the density on a bond between two like atoms of a non-metal or metalloid to those atoms.", "The values leave out spin–orbit coupling.", "The remaining notes are on the crystal's structure and ground state.", "The gap of a halide in r²SCAN+rVV10 is typically 25 to 35% too narrow, by our tests."], "values": {"mean_charges_e": {"In": 1.45, "Sn": 1.1, "I": -0.42, "Br": -0.53}, "mean_basin_volumes_Å3": {"In": 19.1, "Sn": 25.9, "I": 49.9, "Br": 41.1}}, "structure": {"cell": {"a": 12.19, "b": 9.663, "c": 10.199, "beta": 111.15}, "sites": [["In", "4i", 0.1417, 0, 0.3502], ["Sn", "4i", 0.4357, 0, 0.7703], ["I", "4i", 0.3283, 0, 0.9873], ["Br", "4i", 0.1579, 0, 0.604], ["Br", "4i", 0.3549, 0, 0.3792], ["Br", "8j", 0.0214, 0.1952, 0.1995]], "relaxed_in": "r²SCAN+rVV10", "starting_structure": "a calculated one from the Alexandria database"}, "ground_state": {"method": "r²SCAN+rVV10", "program": "our DFT code", "energy_above_hull_meV_per_atom": 92, "magnetic_order": "none"}, "notes_on_the_results": {"notes": ["The basins leave out 7% of the cell, where the density is under 0.001 electrons per bohr³."]}, "run_times": {"this_property": ["Our DFT code, r²SCAN+rVV10 single point with Bader charges (14 atoms, 75 k-points): 15 s on 16 vCPUs (Intel Xeon)."]}}